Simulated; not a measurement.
{"step": "Al(C2H5)Cl2* → AlCl2* + C2H5*", "face": "Ni₂Al₃(10-11)", "about": "Part of a network of reactions for the thermal atomic layer deposition of Ni2Al3 on itself. The slab was cut from the crystal at rev-vdW-DF2's lattice (a = 4.023, c = 4.895 Å), and is 8.5 Å thick, with its lowest 56% of atoms held and Al outermost. In rev-vdW-DF2 it had the lowest surface energy of 27 endings of 9 low-index faces that aren't polar, each in its smallest cell, at chemical potentials midway between those of the film's equilibria with its two neighbouring solids. In rev-vdW-DF2's tests of this slab with Cl, CO and an adatom, a finer k-mesh than the energies' moved an energy of adsorption by up to 0.01 eV (0.9%), a wider cell (where the site was the same) by 0.01 eV (0.9%), and more held layers by 0.04 eV (2.9%), where the percentages are of those energies' mean size.", "method": "Plane-wave PAW DFT in our DFT code. rev-vdW-DF2 made the structures and vibrations, from starts that learned potentials proposed, and r²SCAN+rVV10, optB88-vdW and RPBE are single points on those structures. optB88-vdW is close kin to rev-vdW-DF2, so their agreement shows little, and RPBE has no dispersion, so it binds large fragments too weakly. A star marks what is adsorbed. Each fragment is alone in its cell on a clean face, where a film that grows is crowded and rough. Energies are electronic, with no zero-point energy unless they say so. The slab is Al60Ni30, with its lowest 50 atoms held, in a cell of 1.21 nm² by 25 Å, with a dipole correction. Its k-mesh is 2×2 shifted for structures and 3×3 for energies, which are extrapolated from a Gaussian smearing of 0.2 eV. Each energy had a search for lower electronic states. rev-vdW-DF2's also tested for a magnet, and the other methods have spin only where it found one. Wavenumbers are with the slab held still, so by the reduced mass the stretch of a bond to one of its atoms is too low, by up to about half where that atom is much the lighter. Reactants and products are each at their lowest found, and apart, from runs that aren't among those timed here. Free molecules and solids were relaxed in rev-vdW-DF2 too, in cells and meshes of their own, and each method has one cutoff for them and the slab. Atoms count as bonded within 1.22 times the sum of their covalent radii plus 0.1 Å, and hollows of different stacking aren't told apart.", "search": "The learned potential PET-MAD began 18 scans and 40 guesses with the bonds half made, and refined the lowest, which it also tried at 24 other places. Another learned potential climbed from 32 copies of the lowest tops. DFT tried 4 of the lowest paths, and a lower one may exist. Moves between sites and conformers are taken to be faster than the step. One calculator jumped between all these structures, which is the likely cause of any warning on its trajectory's energy.", "known_errors": ["Against 15 barriers of small molecules on Ru, Rh, Ir and NiAl, derived from measurements (three are those of functionals that match molecular beams, one of them RPBE), the mean absolute error was 0.41 eV (46% of the mean size) in rev-vdW-DF2, 0.50 (55%) in r²SCAN+rVV10, 0.35 (39%) in optB88-vdW and 0.16 (18%) in RPBE. On average rev-vdW-DF2 put the 7 from the gas 0.56 eV (77%) too low, the 5 splittings on the surface 0.29 eV (31%) too low and the 3 recombinations 0.28 eV (22%) too high. In rev-vdW-DF2, 29 differences between them of over 0.2 eV (0.87 on average) were 58% off, and 86% had the right sign. So rev-vdW-DF2 missed our pass mark (0.2 eV and 25%, with differences under 50% off and 85% right in sign). RPBE met it. Trends between faces are barely tested. No measured case had a halogen, a precursor or a large ligand, or was on Mo or a silicide.", "In all 26 whole reactions that were checked against tabulated enthalpies (of metal halides, carbonyls and RuO₄), all four methods put the way from the gaseous precursor to the film too far uphill, by a mean 1.6 to 1.9 eV a molecule (47% to 57% of the mean size). Their spread doesn't show this error, and how it's shared among the steps is unknown.", "A random 162 steps were searched again on PET-MAD alone, about three times as hard and from another seed. In rev-vdW-DF2 its top was over 0.1 eV lower (about 14% of a typical barrier) in 24, and that much higher in 11. Only 10 of the lower ones were converged saddles that lead to the products, and those were at most 0.5 eV lower.", "As a test of the program alone, VASP made r²SCAN+rVV10 single points on the same structures for 1099 steps of smaller fragments without spin. Its barriers differed from our DFT code's by a mean 0.004 eV (0.6% of their mean size), and by at most 0.03."], "outcome": "The top is a saddle that was converged on DFT's forces, with a negative curvature along its mode. DFT relaxations from its two sides gave the structures before and after it. Those could stop at 0.05 eV/Å, so either may be a shelf and no true minimum.", "top_above_the_reactants_eV": {"r²SCAN+rVV10": 0.83, "optB88-vdW": 0.91, "RPBE": 0.98}, "top_above_the_free_molecule_eV": {"r²SCAN+rVV10": -1.68, "optB88-vdW": -1.6, "RPBE": -0.6, "signs": "agree"}, "reaction_energy_eV": {"rev-vdW-DF2": 0.24, "r²SCAN+rVV10": 0.32, "optB88-vdW": 0.24, "RPBE": 0.18, "range": "0.14 eV, 57% of their mean size (0.08 eV without RPBE)", "signs": "agree"}, "rates": {"about": "By transition-state theory, at kT/h over the highest in free energy of the top and the two sides, with no tunnelling, diffusion or count of equivalent paths. Where two fragments meet, a constant is per site, and is to be multiplied by both coverages. The adsorbate's atoms vibrate harmonically on a rigid slab, with imaginary modes and those under 50 cm⁻¹ raised to that, which understates the entropy of what is loosely bound.", "°C": [200, 300, 400], "forward": {"rev-vdW-DF2_zero_point_change_to_the_top_eV": -0.04, "rev-vdW-DF2_prefactor_over_the_top_at_300_°C_per_s": "1.8e+12", "log10_rate_constant_per_s": {"rev-vdW-DF2": [3.5, 5.0, 6.1], "r²SCAN+rVV10": [3.8, 5.3, 6.3], "optB88-vdW": [3.0, 4.6, 5.8], "RPBE": [2.2, 3.9, 5.2], "range": [1.6, 1.4, 1.1], "range_without_RPBE": [0.8, 0.7, 0.5]}}, "backward": {"rev-vdW-DF2_zero_point_change_to_the_top_eV": -0.01, "rev-vdW-DF2_prefactor_over_the_top_at_300_°C_per_s": "1.0e+12", "log10_rate_constant_per_s": {"rev-vdW-DF2": [5.5, 6.6, 7.4], "r²SCAN+rVV10": [6.6, 7.6, 8.2], "optB88-vdW": [5.0, 6.2, 7.1], "RPBE": [3.6, 5.1, 6.1], "range": [3.0, 2.5, 2.1], "range_without_RPBE": [1.6, 1.4, 1.1]}}, "from_the_gas": {"about": "Of an ideal gas that is trapped at every collision, and then either leaves or takes this step, on 15 sites a nm².", "collisions_per_site_and_s_at_10_Pa": [7200.0, 6500.0, 6000.0], "log10_chance_per_collision": {"rev-vdW-DF2": [0.0, 0.0, 0.0], "r²SCAN+rVV10": [0.0, 0.0, 0.0], "optB88-vdW": [0.0, 0.0, 0.0], "RPBE": [-0.1, -0.4, -1.0], "range": [0.1, 0.4, 1.0], "range_without_RPBE": [0.0, 0.0, 0.0]}}}, "in_rev-vdW-DF2": {"apart": {"Al(C2H5)Cl2*": "Al to 1 Al; Cl to 1 Al (×2)", "AlCl2*": "Al to 2 Al; Cl to 1 Al", "C2H5*": "C to 1 Al"}, "along_the_path": {"before": {"eV_against_the_top_on_the_structures_mesh": -0.03, "parting_Al1–C2_Å": 2.19, "bonded": "Al to 2 Al; C to 1 Al; Cl to 1 Al"}, "top": {"eV_against_the_top_on_the_structures_mesh": 0.0, "parting_Al1–C2_Å": 2.54, "bonded": "Al to 2 Al; C to 1 Al; Cl to 1 Al"}, "after": {"eV_against_the_top_on_the_structures_mesh": -0.35, "parting_Al1–C2_Å": 4.33, "bonded": "Al to 2 Al; C to 1 Al; Cl to 1 Al"}}, "at_the_top": {"bonds_to_the_slab_Å": {"Al1–Al(s)": [2.5, 3.07], "C2–Al(s)": [2.08], "Cl9–Al(s)": [2.42]}, "own_bonds_Å": {"Al1–C2": 2.54, "C2–C5": 1.53, "Al1–Cl9": 2.33, "Al1–Cl10": 2.14}, "bader_charge_e": -1.44, "bader_charges_e": {"Al1": 1.06, "C2": -0.7, "C5": 0.01, "Cl9": -0.88, "Cl10": -0.81}, "work_function_eV": {"clean": 3.87, "with_it": 4.35}, "largest_move_of_a_slab_atom_Å": 0.3, "wavenumbers_cm-1": "56i 46 53 66 84 102 135 173 181 204 217 236 315 397 496 523 844 931 975 1149 1155 1357 1403 1431 1438 2740 2859 2908 2962 2987", "structure_Å": "Al1 0.00 0.00 2.36; C2 -2.28 -1.12 2.32; H3 -3.38 -0.92 2.31; H4 -1.98 -0.30 3.02; C5 -2.00 -2.48 2.97; H6 -2.19 -2.47 4.06; H7 -2.65 -3.25 2.53; H8 -0.95 -2.80 2.84; Cl9 -0.10 2.33 2.52; Cl10 0.56 -0.58 4.34; Al(s) 0.68 -0.39 -0.02; Al(s) -2.01 -0.99 0.26; Al(s) -0.08 2.28 0.11"}}, "notes": ["No barrier was sought between the gas and its adsorbed state."], "run_times": ["a search for a fragment's poses with the learned potential PET-MAD (100 atoms): 1,238 s on 16 vCPUs (Intel Xeon).", "a search for a step's saddles with the learned potential PET-MAD (100 atoms): 1,372 s on 16 vCPUs (Intel Xeon).", "rev-vdW-DF2 search for a saddle and its ends in our DFT code, with the learned potential PET-MAD choosing the steps, 2 runs (100 atoms): 548 to 832 s each on 16 vCPUs (AMD EPYC).", "rev-vdW-DF2 relaxation of a slab in our DFT code (90 atoms): 31 s on 16 vCPUs (AMD EPYC).", "rev-vdW-DF2 single point on a slab in our DFT code, with a search for lower electronic states, 3 runs (90 to 100 atoms): 43 to 650 s each on 16 vCPUs (Intel Xeon).", "r²SCAN+rVV10 single point on a slab in our DFT code, with a search for lower electronic states, 2 runs (90 to 100 atoms): 135 to 262 s each on 16 vCPUs (AMD EPYC, Intel Xeon).", "optB88-vdW single point on a slab in our DFT code, with a search for lower electronic states, 2 runs (90 to 100 atoms): 32 to 60 s each on 16 vCPUs (AMD EPYC, Intel Xeon).", "RPBE single point on a slab in our DFT code, with a search for lower electronic states, 2 runs (90 to 100 atoms): 42 to 49 s each on 16 vCPUs (AMD EPYC, Intel Xeon).", "searches for saddles and their ends with a learned potential, and not DFT (100 atoms): 24 s on one shared H100.", "rev-vdW-DF2 force constants of an adsorbate by finite differences in our DFT code, 2 runs (100 atoms): 469 to 1,430 s each on 16 vCPUs (AMD EPYC, Intel Xeon)."]}